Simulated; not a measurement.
{"formula": "AgAlCl5", "space_group": "C2/c", "property": "refractive index and optical absorption", "method": {"name": "r²SCAN+rVV10 by independent particles, moved to HSE06's gap, without excitons, local fields, phonons or spin–orbit coupling", "program": "dft", "known_error": "We have no test on magnets, and in our tests on 54 other crystals with direct gaps over 1.2 eV, it missed the refractive index measured below the gap by 3% on average."}, "notes": ["The onsets share the error of HSE06's gap. We have no test on such magnets, and in our tests on 44 magnetic insulators of 3d metals HSE06 missed the measured gap by 0.7 eV on average.", "The remaining notes are on the crystal's structure and ground state.", "r²SCAN+rVV10 can choose the wrong magnetic order, or give one to a crystal that really has none."], "caution": "Some of these results are doubtful; see the notes after them.", "structure": {"cell": {"a": 9.049, "b": 10.161, "c": 8.642, "beta": 111.03}, "sites": [["Ag", "4a", 0, 0, 0], ["Al", "4e", 0, 0.3262, 0.25], ["Cl", "4e", 0, 0.8937, 0.25], ["Cl", "8f", 0.1398, 0.2031, 0.1477], ["Cl", "8f", 0.1647, 0.4366, 0.4441]], "relaxed_in": "r²SCAN+rVV10", "starting_structure": "a calculated one from the Alexandria database"}, "values": {"refractive_index_at_long_wavelengths": 2.21, "electronic_permittivity": 4.86, "refractive_index_at_589_nm": 2.01, "refractive_index_at_589_nm_by_polarisation": {"at 23° from c": 1.45, "at 44° from a": 2.14, "along b": 2.33}, "birefringence_at_long_wavelengths": 0.896, "birefringence_at_589_nm": 0.882, "abbe_number": null, "onset_of_direct_absorption_at_1_per_μm_eV": 1.46, "onset_above_band_gap_eV": 0.0, "onset_of_direct_absorption_at_10_per_μm_eV": 1.48, "direct_absorption_at_589_nm_per_μm": 3.9, "efficiency_of_an_ideal_solar_cell_0.5_μm_thick_by_direct_absorption_percent": 31.3}, "ground_state": {"method": "r²SCAN+rVV10", "program": "dft", "energy_above_hull_meV_per_atom": 32, "magnetic_order": "antiferromagnetic"}, "notes_on_the_results": {"notes": ["Every transition is moved up by 0.99 eV, which makes the least direct gap 1.46 eV, as in HSE06. That is also its band gap.", "The transition across r²SCAN+rVV10's least direct gap is forbidden or nearly so: its Kane energy 2|p|²/m is under 0.01 eV. No transition at that point up to 3.0 eV higher has a mean Kane energy of 1 eV. But absorption is strong just above that gap, so the transition across the least direct gap doesn't describe the edge.", "The polarisations' onsets lie close together: their spread, from where one reaches 1 per μm to where all do, is 0.02 eV.", "Up to 8 eV, the mean ε₂, smoothed by 0.1 eV, has peaks of 9.2 at 1.6 eV, 4.7 at 2.9 eV and 0.51 at 4.5 eV.", "Light of 589 nm lies above the direct gap, so the index there is the real part of a complex one, which we haven't tested and which can change fast with the wavelength. The mean index rises by 0.6426 from 656 to 486 nm, for an Abbe number of 1.6, which doesn't count, since the crystal absorbs at or near those wavelengths.", "Sunlight (AM1.5G) offers 30.4 mA/cm² above the band gap of 1.46 eV, of which a film 500 nm thick on a mirror, with no reflection at its front, absorbs 29.2. With only the radiative loss of a perfect absorber with that gap, a film's efficiency would be 31.3%. That is as uncertain as the absorption near the edge.", "The shift exceeds the gap that it corrects, so the strength of the absorption near the edge is uncertain. Where that absorption is strong, the index is uncertain too, even at long wavelengths. In a magnet one shift for all transitions is crude, and those within an ion's own shell, which colour many such crystals, are missing.", "The remaining notes are on the crystal's structure and ground state.", "In r²SCAN+rVV10, a gap as narrow as this crystal's is often half the real one, or less."]}, "run_times": {"this_property": ["HSE06 single point with band energies (28 atoms, 8 k-points, bands at 5 k-points, spin-polarised): 79 s on 32 vCPUs (Intel Xeon).", "r²SCAN+rVV10 single point with independent-particle optics (28 atoms, 60 k-points, 247 bands, k·p interpolation between the k-points, spin-polarised): 3.5 min on 16 vCPUs (Intel Xeon).", "r²SCAN+rVV10 single point with independent-particle optics (28 atoms, 60 k-points, 1 k-point for the optics, 36 empty bands, spin-polarised): 53 s on 16 vCPUs (AMD EPYC).", "Together these used 1.9 vCPU-hours."]}}